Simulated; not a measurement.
{"property": "binding of a point defect to a dislocation", "host": "Si", "host_structure": "diamond-cubic", "dislocation": "30° Shockley partial", "burgers_vector": "1/6⟨112⟩, 2.22 Å long", "line": "⟨110⟩", "glide_plane": "{111}", "form": "glide set, with its core atoms paired along the line", "defect": "Pb in place of Si", "series": ["Substitutes for Si, and its vacancy, at the 30° Shockley partial in Si, by defect", "Pb in place of Si at the dislocations of Si, by dislocation", "Substitutional Pb at the 30° Shockley partial in diamond-cubic elements, by host"], "definition": "The defect's energy in the perfect crystal less that at its best place found at the core, each over the same cell without it, so that a positive value means attraction. The defect is defined by the atoms added and removed, and may take any shape. The main value has the Fermi level at the middle of each method's own gap, and on each side the charge that HSE06 makes stable there, among those found. The cores' own bands keep their filling.", "cell": "A periodic cell of 576 atoms, 15.4 Å long along the line, has two straight dislocations of opposite sign, joined by a ribbon of intrinsic stacking fault. Each lies 18 Å from the nearest other, and the cell was strained to cancel its mean stress, except along the line. One dislocation takes the defect.", "method": "Plane-wave PAW DFT in our DFT code, at 0 K, with no vibrations or spin–orbit coupling. Every run has a cutoff of 330 eV (the middle of its fade, and below the program's default for many elements) and Gaussian smearing of 0.01 eV. r²SCAN relaxed the structures, at its own lattice. The values in HSE06 and a dielectric-dependent r²SCAN hybrid (8.5% exact exchange, which is 1/ε∞ in r²SCAN) are single points on those. Each supercell's energy follows our DFT code's search for lower electronic states, magnetic ones included. The reference is a perfect supercell of 576 atoms with the same length along the line. Forces are under 0.02 eV/Å, at the k-point (¼, ¼, ¼). Charged cells have Kumagai and Oba's correction, with r²SCAN's static permittivity (a mean of 11.7), and the two cells are aligned by the potential at the atoms farthest from the cores. A charge counts only where our own test finds its carriers bound to the defect, and not spread through the cell or along a core. A carrier that only a hybrid's own relaxation would trap is missed.", "search": "At the core the learned potential PET-MAD made 79 relaxations, from unlike sites and from random leaps. At each charge of the main search another learned potential relaxed 59 starts. DFT relaxed 14 structures: the lowest of those and some sites picked for their strain or bonding, and at other charges its own lowest and some with a bond opened. The perfect crystal was searched likewise, with 3 in DFT.", "known_errors": "This kind of calculation missed its small check against measurements. In Si, r²SCAN binds neutral O 44% and neutral B 90% more strongly than measured, and neutral Au 53% more weakly, though measurements average over sites. A weaker check of sites, mostly against images of nitride alloys, passed with 9 of 10: in eight cases in GaN, AlN and diamond (four from one experiment) r²SCAN puts the solute on the observed side of the core, as its size alone would, and in GaN it picks the dislocation that gathers more Al, but not the one that gathers more Mg. Binding energies in other hosts, and the charge levels, are unchecked. In 15 repeats, a cell with 1.8 times the atoms changed r²SCAN's binding by 0.025 eV (3%) on average, and by up to 0.08 eV (20%) for a charged dopant in GaAs. In 5, a longer line changed it by 0.016 eV (1%) on average. In 29 random cases, two searches from different seeds, one twice as wide and neither with exchanges of atoms, gave main values within 0.05 eV in 25. For a vacancy and an interstitial in SiC they differed by 0.6 and 0.7 eV (19 and 66%). In 6 cases the energy at some charge differed by over 0.1 eV, so the other charges and the levels are less sure. On 67 bindings in 14 semiconductors, r²SCAN in VASP differed by 0.024 eV (2%) on average, and at most by 0.18 eV (43%), for Cu in InP. That leaves out five in which VASP ended in another spin state, and those in which it gave no value. In 58 tests of r²SCAN, PBEsol and RPBE on small cells, these settings gave forces within 0.5% of those at 600 eV with the default cores.", "charge": {"at_the_core": 0, "in_the_perfect_crystal": 0}, "binding_energy_eV": {"r²SCAN": 0.41, "HSE06": 0.41, "dielectric-dependent r²SCAN hybrid": 0.42}, "agreement": "All find attraction. They span 0.01 eV, or 2% of their mean size.", "by_charge": {"+2": {"r²SCAN at the core": "leaves holes in a band", "r²SCAN in the perfect crystal": "leaves holes in a band"}, "0": {"r²SCAN at the core": "4 Si at 2.57–2.65 Å, 0.0 μB", "r²SCAN in the perfect crystal": "4 Si at 2.58 Å, 0.0 μB", "binding_eV": {"r²SCAN": 0.41, "HSE06": 0.41}}, "−2": {"r²SCAN at the core": "leaves electrons in a band", "r²SCAN in the perfect crystal": "leaves electrons in a band"}}, "charge_levels": {"about": "Transitions between the charges that count, in eV above the perfect crystal's valence edge, so with no shallow, hydrogen-like ones. HSE06 has only the charges that r²SCAN makes stable in or near its gap, at the core or in the crystal. The core's are given only within the window in which the clean core stays neutral, as judged by the clean array's bands and by opening a bond to trap two carriers.", "r²SCAN": {"crystal's_gap": 0.77, "in_the_perfect_crystal": "none found", "window": [0.14, 0.73], "at_the_core": "none found", "binding_eV_with_the_Fermi_level_at_the_window's_ends": [0.41, 0.41]}, "HSE06": {"crystal's_gap": 1.15, "in_the_perfect_crystal": "none found", "window": [0.16, 1.11], "at_the_core": "none found", "binding_eV_with_the_Fermi_level_at_the_window's_ends": [0.41, 0.41]}}, "by_place": {"about": "r²SCAN's binding at each unlike place that it relaxed, with the charge 0 there and in the perfect crystal.", "columns": ["x from the core's middle (Å)", "y", "the clean site's volume (% over the crystal's)", "nearest atoms", "binding (eV)"], "rows": [[-0.5, -3.2, 5.3, "4 Si at 2.57–2.65 Å", 0.41], [-0.5, -3.2, 3.7, "4 Si at 2.57–2.65 Å", 0.41], [1.9, -0.2, 8.2, "4 Si at 2.60–2.64 Å", 0.36], [1.7, -2.5, 5.3, "4 Si at 2.60–2.63 Å", 0.36], [-1.8, -0.2, 8.3, "4 Si at 2.59–2.63 Å", 0.32], [0.1, 0.8, 1.1, "4 Si at 2.55–2.72 Å", 0.17], [-9.5, -8.8, 0.1, "4 Si at 2.58 Å", 0.01, "between the dislocations"], [-1.1, 4.0, -5.0, "4 Si at 2.53–2.58 Å", -0.31]]}, "structures_in_r²SCAN": {"about": "Of the main states. Atoms are given in Å from the guest, with z along the line, and at the core y normal to {111}. The crystal's nearest neighbours are 2.36 Å apart. A Löwdin charge depends on its basis, and suits only a comparison of the two places.", "clean_core": {"period_ang": 7.7, "in_7.70_ang_of_line": {"rings_of_3_4_5_or_7_atoms": {"5": 3}, "atoms_without_their_four_usual_neighbours": {}}, "shortest_and_longest_bonds_ang": {"Si–Si": [2.31, 2.46]}, "least_and_greatest_bond_angle_deg": [90, 126]}, "at_the_core": {"ang_from_the_core's_middle": 3.3, "side": "away from the extra half-plane (stretched)", "clean_site's_Voronoi_volume_percent_over_the_crystal's": 5.3, "clean_site's_neighbours": {"Si": 4}, "electron's_potential_energy_at_the_clean_site_over_the_far_atoms'_eV": -0.22, "nearest_atoms": "4 Si at 2.57–2.65 Å", "ang_off_its_site": 0.07, "host_atoms_that_moved_over_0.3_bonds": 0, "Lowdin_charge_e": 0.08, "moment_added_to_the_cell_muB": 0.0, "atoms": ["Pb 0.00 0.00 0.00", "Si -1.32 0.78 2.07", "Si -0.02 -2.62 0.13", "Si 2.48 0.77 0.49", "Si -1.32 0.80 -2.15", "Si 3.44 -0.10 -1.49", "Si -1.54 3.08 1.58", "Si -0.01 -0.03 -3.85", "Si 1.11 -3.29 -1.79", "Si -0.01 -0.03 3.93", "Si -3.48 -0.11 1.85", "Si -2.29 -3.29 0.02", "Si -3.50 -0.10 -2.06", "Si 1.12 -3.29 2.11", "Si 2.52 3.09 0.92", "Si 2.28 0.69 -3.41", "Si -1.41 3.12 -2.44", "Si 3.46 -0.13 2.40"]}, "in_the_perfect_crystal": {"nearest_atoms": "4 Si at 2.58 Å", "ang_off_its_site": 0.0, "host_atoms_that_moved_over_0.3_bonds": 0, "Lowdin_charge_e": 0.08, "moment_added_to_the_cell_muB": 0.0, "relaxation_volume_from_the_cell's_pressure_ang3": 14.3, "atoms": ["Pb 0.00 0.00 0.00", "Si 1.22 -0.86 2.10", "Si 1.22 -0.86 -2.10", "Si -2.43 -0.86 0.00", "Si 0.00 2.58 0.00", "Si 0.00 0.00 3.89", "Si 0.00 0.00 -3.90", "Si -3.38 0.00 1.95", "Si -2.26 -3.19 0.00", "Si -3.38 0.00 -1.95", "Si -1.13 3.19 1.95", "Si 2.26 3.19 0.00", "Si -1.13 3.19 -1.95", "Si 1.13 -3.19 1.95", "Si 3.39 0.00 1.95", "Si 1.13 -3.19 -1.96", "Si 3.39 0.00 -1.95"]}}, "run_times": ["r²SCAN relaxation of the host alone in the dipole's cell, with a search for lower electronic states, in our DFT code (576 atoms): 293 s on 32 vCPUs (AMD EPYC).", "a search of a defect's sites and shapes, with the learned potential PET-MAD, 2 runs (576 atoms): 171 to 238 s each on 16 vCPUs (AMD EPYC).", "r²SCAN relaxation of the defect in the dipole's cell, with a search for lower electronic states, in our DFT code, 14 runs (576 atoms): 409 to 1,076 s each on 32 vCPUs (AMD EPYC, Intel Xeon).", "relaxations with a learned potential, and not DFT, 6 runs (576 atoms): 3 to 11 s each on one shared H100.", "HSE06 single point of the defect in the dipole's cell, with a search for lower electronic states, in our DFT code (576 atoms): 41 s on one H200.", "HSE06 single point of the host alone in the dipole's cell, with a search for lower electronic states, in our DFT code (576 atoms): 46 s on one H100.", "r²SCAN relaxation of carriers that the clean core traps, in the dipole's cell, with a search for lower electronic states, in our DFT code, 2 runs (576 atoms): 335 to 360 s each on 32 vCPUs (AMD EPYC).", "dielectric-dependent r²SCAN hybrid single point of the defect in the dipole's cell, with a search for lower electronic states, in our DFT code (576 atoms): 64 s on one H200.", "dielectric-dependent r²SCAN hybrid single point of the host alone in the dipole's cell, with a search for lower electronic states, in our DFT code (576 atoms): 57 s on one H200.", "r²SCAN relaxation of the host alone in the perfect supercell, with a search for lower electronic states, in our DFT code (576 atoms): 321 s on 32 vCPUs (AMD EPYC).", "r²SCAN relaxation of the defect in the perfect supercell, with a search for lower electronic states, in our DFT code, 3 runs (576 atoms): 392 to 534 s each on 32 vCPUs (AMD EPYC).", "HSE06 single point of the defect in the perfect supercell, with a search for lower electronic states, in our DFT code (576 atoms): 47 s on one H200.", "HSE06 single point of the host alone in the perfect supercell, with a search for lower electronic states, in our DFT code (576 atoms): 47 s on one H100.", "dielectric-dependent r²SCAN hybrid single point of the defect in the perfect supercell, with a search for lower electronic states, in our DFT code (576 atoms): 61 s on one H200.", "dielectric-dependent r²SCAN hybrid single point of the host alone in the perfect supercell, with a search for lower electronic states, in our DFT code (576 atoms): 56 s on one H200."]}